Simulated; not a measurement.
{"material": "amorphous MgSiO₃ on GaAs", "family": "amorphous insulators on silicon, germanium and other cubic channels", "design": {"channel": "GaAs", "host": "Si", "guest": "Mg", "share": 0.5, "nitrogen": 0}, "what": "one periodic stack of amorphous MgSiO₃ and GaAs(001), with two interfaces", "formula": "Ga48Mg31As40O105Si31", "method": "A stack is periodic, with two abrupt interfaces on GaAs(001), and has no native oxide, interlayer, hydrogen or fixed charge. Both of the channel's faces end in Ga. The insulator has just enough extra anions to take the electrons of the faces' cut bonds. The insulator was melted and quenched between the faces by the learned potential PET-MAD, with every mass set to 25 u, under restraints that keep the channel whole, its back bonds free of anions, the anions apart and the film unpolarised. Then r²SCAN relaxed it for up to about eight steps at one k-point, with the channel's inner planes held, and lined up the two sides by the potentials at their atoms. The insulator's edges are medians over 6 cells of the glass alone, which PET-MAD quenched and r²SCAN relaxed. They are from PBE0 with 1/ε∞ of exact exchange, in one snapshot of PET-MAD's zero-point and 300 K vibrations. The channel's edges are HSE06's at r²SCAN's lattice, with the valence edge raised as spin–orbit coupling raises r²SCAN's. The code is our DFT code, but for the channel's lattice and spin–orbit shift and the glass's ε∞, which are VASP's.", "check_against_measurements": {"summary": "This method failed its check, against internal photoemission from one group on 12 channels and photoemission from seven groups on silicon. Between channels, a change in the insulator's conduction edge over the channel's valence edge was 0.68 eV off (root mean square), where 0.5 was allowed and predicting no change gives 0.70. A change of insulator was 0.69 eV off for electrons, against 0.64, and 0.87 for holes, against 0.92. Without silica, both were about twice as far off as predicting no change. Against internal photoemission, the conduction edges of insulators other than silica lay 0.5 eV too low on silicon, on average, and 0.5 eV too high on germanium. Barriers for holes were 0.7 eV too high on average, and Al₂O₃'s and HfO₂'s on silicon 0.9 to 2.3 eV too high. Nine of the alloy channels weren't compared, SiGe among them. The channel's gap, which the barrier for electrons subtracts, is unchecked, as are the density, the permittivity and the bonds.", "properties": {}}, "caveats": ["The potential feels no long-range field, and it sets where the ions near the interface end up, and so the interface's dipole. Melting eight pairs again in r²SCAN moved their mean barriers by up to 0.7 eV, and the standard errors leave that out.", "A stack has a gap if r²SCAN gives it over 0.3 eV at its one k-point. The others are averaged in, and the mean is unsound if they are the majority.", "By our own rule, a cell is partly crystallised if its cations' strongest Bragg peak is over half a perfect crystal's. Glassy ones have 0.15 to 0.4 of it, and some lie between.", "The hybrid's gaps of these glasses can miss those of real films by about 2 eV either way. Silica's is 9.9 eV against a measured 8.9 (Afanas'ev and Stesmans, 2000)."], "this_stack": {"electron_barrier_ev": 2.786, "hole_barrier_ev": 3.843, "r2scan_gap_at_one_k_point_ev": 1.792}, "mean_of_all_stacks": {"electron_barrier_ev": 2.687, "hole_barrier_ev": 3.942, "percent_with_a_gap": 100.0}, "partly_crystallised": false, "strongest_bragg_peak_of_the_cations": 0.136, "mean_atom_of_the_channel_faces": {"bonds_to_insulator_anions": 1.938, "bonds_to_insulator_cations": 0.312, "bonds_along_the_face": 0.0, "share_with_under_four_bonds": 0.062}, "largest_force_left_ev_angstrom": 0.08, "quench_ps": 14.1, "structure_from_learned_potential": {"lattice_angstrom": [[11.336, 0.0, 0.0], [0.0, 11.336, 0.0], [0.0, 0.0, 33.152]], "sites_fractional": [["Ga", 0.0047, 0.008, 0.4199], ["Ga", 0.2077, 0.2179, 0.4246], ["Ga", 0.9721, 0.4683, 0.43], ["Ga", 0.2637, 0.7599, 0.4242], ["Ga", 0.4635, 0.9726, 0.4338], ["Ga", 0.7543, 0.2792, 0.4355], ["Ga", 0.5318, 0.5362, 0.4281], ["Ga", 0.7411, 0.7464, 0.4272], ["As", 0.115, 0.3716, 0.3851], ["As", 0.378, 0.1285, 0.3888], ["As", 0.1196, 0.865, 0.3808], ["As", 0.3829, 0.628, 0.3848], ["As", 0.6311, 0.3851, 0.3866], ["As", 0.8624, 0.1344, 0.3881], ["As", 0.6156, 0.8774, 0.3876], ["As", 0.8734, 0.6207, 0.3871], ["Ga", 0.9938, 0.2465, 0.3416], ["Ga", 0.2512, 0.0008, 0.3437], ["Ga", 0.9954, 0.7428, 0.3413], ["Ga", 0.2495, 0.4983, 0.3432], ["Ga", 0.5017, 0.2524, 0.3446], ["Ga", 0.7458, 0.001, 0.3439], ["Ga", 0.5028, 0.7531, 0.3411], ["Ga", 0.7528, 0.5015, 0.3417], ["As", 0.125, 0.125, 0.2992], ["As", 0.375, 0.375, 0.2992], ["As", 0.125, 0.625, 0.2992], ["As", 0.375, 0.875, 0.2992], ["As", 0.625, 0.125, 0.2992], ["As", 0.875, 0.375, 0.2992], ["As", 0.625, 0.625, 0.2992], ["As", 0.875, 0.875, 0.2992], ["Ga", 0.0, 0.0, 0.2565], ["Ga", 0.25, 0.25, 0.2565], ["Ga", 0.0, 0.5, 0.2565], ["Ga", 0.25, 0.75, 0.2565], ["Ga", 0.5, 0.0, 0.2565], ["Ga", 0.75, 0.25, 0.2565], ["Ga", 0.5, 0.5, 0.2565], ["Ga", 0.75, 0.75, 0.2565], ["As", 0.125, 0.375, 0.2137], ["As", 0.375, 0.125, 0.2137], ["As", 0.125, 0.875, 0.2137], ["As", 0.375, 0.625, 0.2137], ["As", 0.625, 0.375, 0.2137], ["As", 0.875, 0.125, 0.2137], ["As", 0.625, 0.875, 0.2137], ["As", 0.875, 0.625, 0.2137], ["Ga", 0.0, 0.25, 0.171], ["Ga", 0.25, 0.0, 0.171], ["Ga", 0.0, 0.75, 0.171], ["Ga", 0.25, 0.5, 0.171], ["Ga", 0.5, 0.25, 0.171], ["Ga", 0.75, 0.0, 0.171], ["Ga", 0.5, 0.75, 0.171], ["Ga", 0.75, 0.5, 0.171], ["As", 0.125, 0.125, 0.1282], ["As", 0.375, 0.375, 0.1282], ["As", 0.125, 0.625, 0.1282], ["As", 0.375, 0.875, 0.1282], ["As", 0.625, 0.125, 0.1282], ["As", 0.875, 0.375, 0.1282], ["As", 0.625, 0.625, 0.1282], ["As", 0.875, 0.875, 0.1282], ["Ga", 0.9917, 0.0065, 0.0862], ["Ga", 0.2549, 0.2497, 0.0862], ["Ga", 0.9981, 0.5002, 0.0834], ["Ga", 0.2563, 0.7475, 0.0889], ["Ga", 0.5017, 0.9959, 0.0853], ["Ga", 0.7482, 0.2588, 0.0845], ["Ga", 0.5041, 0.4982, 0.0835], ["Ga", 0.7529, 0.7522, 0.0852], ["As", 0.1386, 0.3798, 0.0428], ["As", 0.3827, 0.126, 0.0424], ["As", 0.1254, 0.8715, 0.0504], ["As", 0.3905, 0.6447, 0.0443], ["As", 0.6319, 0.3815, 0.0369], ["As", 0.8806, 0.1436, 0.042], ["As", 0.6434, 0.8902, 0.0432], ["As", 0.8777, 0.6362, 0.039], ["Ga", 0.0428, 0.2303, 0.0009], ["Ga", 0.2189, 0.0217, 0.0131], ["Ga", 0.0299, 0.75, 0.0011], ["Ga", 0.2419, 0.5417, 0.0079], ["Ga", 0.5217, 0.2325, 0.9965], ["Ga", 0.7398, 0.0451, 0.9985], ["Ga", 0.5354, 0.759, 0.0005], ["Ga", 0.7398, 0.5361, 0.9935], ["O", 0.3949, 0.2106, 0.6047], ["O", 0.9027, 0.823, 0.7319], ["O", 0.7489, 0.7577, 0.6242], ["O", 0.3257, 0.601, 0.6628], ["O", 0.5442, 0.003, 0.4811], ["O", 0.4269, 0.5019, 0.8102], ["O", 0.7789, 0.4688, 0.6274], ["O", 0.2415, 0.0758, 0.5186], ["O", 0.4462, 0.7365, 0.8936], ["O", 0.511, 0.6318, 0.5267], ["O", 0.2138, 0.2795, 0.5571], ["Mg", 0.2531, 0.0002, 0.8576], ["Mg", 0.0267, 0.7389, 0.7006], ["O", 0.1142, 0.0923, 0.8068], ["O", 0.449, 0.4264, 0.5472], ["Mg", 0.524, 0.4548, 0.8524], ["Si", 0.2385, 0.1674, 0.7962], ["Mg", 0.0333, 0.1069, 0.6087], ["Mg", 0.3819, 0.9095, 0.6264], ["Mg", 0.9135, 0.3537, 0.614], ["Si", 0.6439, 0.4304, 0.6186], ["O", 0.5279, 0.5256, 0.7352], ["Mg", 0.7979, 0.7481, 0.5648], ["O", 0.9044, 0.9042, 0.8826], ["O", 0.1793, 0.8617, 0.5289], ["Si", 0.9588, 0.4492, 0.705], ["O", 0.3692, 0.951, 0.57], ["Mg", 0.9751, 0.0051, 0.9343], ["O", 0.1168, 0.6243, 0.5394], ["Mg", 0.1688, 0.6034, 0.9267], ["Mg", 0.5387, 0.9202, 0.5542], ["O", 0.1255, 0.6313, 0.9832], ["O", 0.0737, 0.4443, 0.7358], ["Si", 0.1985, 0.3698, 0.7414], ["O", 0.0802, 0.2836, 0.8723], ["O", 0.8637, 0.362, 0.8834], ["Si", 0.622, 0.3075, 0.7992], ["O", 0.5405, 0.1236, 0.7002], ["Mg", 0.8511, 0.6241, 0.6392], ["O", 0.4123, 0.3078, 0.9654], ["O", 0.8594, 0.7378, 0.8103], ["Si", 0.438, 0.4584, 0.7655], ["O", 0.6376, 0.1095, 0.6338], ["O", 0.5293, 0.8074, 0.8202], ["O", 0.0402, 0.288, 0.95], ["O", 0.1269, 0.8811, 0.7181], ["O", 0.6388, 0.3165, 0.5886], ["O", 0.3334, 0.8865, 0.4508], ["O", 0.3491, 0.6071, 0.5845], ["O", 0.1472, 0.0722, 0.4339], ["Si", 0.2458, 0.2193, 0.5147], ["Si", 0.2649, 0.2752, 0.6039], ["O", 0.5756, 0.7069, 0.6771], ["O", 0.1044, 0.0867, 0.9828], ["Si", 0.9808, 0.1266, 0.7935], ["O", 0.0413, 0.8488, 0.956], ["O", 0.2965, 0.4059, 0.62], ["O", 0.9064, 0.8688, 0.5423], ["Mg", 0.9429, 0.7474, 0.863], ["Si", 0.6547, 0.059, 0.6789], ["O", 0.9767, 0.3478, 0.6705], ["O", 0.948, 0.5852, 0.6875], ["O", 0.5382, 0.8559, 0.6126], ["O", 0.655, 0.8172, 0.8913], ["O", 0.7807, 0.0165, 0.4957], ["Mg", 0.5956, 0.7967, 0.7307], ["O", 0.2187, 0.2766, 0.707], ["O", 0.6849, 0.438, 0.8012], ["O", 0.9309, 0.2463, 0.8158], ["O", 0.1565, 0.2157, 0.6263], ["O", 0.9606, 0.1388, 0.7461], ["O", 0.5659, 0.2778, 0.8431], ["Mg", 0.4708, 0.1457, 0.7524], ["O", 0.3123, 0.9066, 0.8126], ["Si", 0.4067, 0.8577, 0.9198], ["Mg", 0.0509, 0.8305, 0.5757], ["O", 0.6978, 0.2025, 0.7783], ["O", 0.7224, 0.6741, 0.7538], ["Si", 0.2366, 0.968, 0.5537], ["Mg", 0.7588, 0.5921, 0.8271], ["O", 0.0429, 0.043, 0.6685], ["O", 0.4923, 0.8615, 0.9588], ["O", 0.1323, 0.9703, 0.898], ["O", 0.4756, 0.4407, 0.4667], ["O", 0.6108, 0.6138, 0.8608], ["O", 0.3115, 0.5286, 0.9563], ["Mg", 0.5548, 0.6069, 0.9213], ["Si", 0.3883, 0.4122, 0.5021], ["O", 0.9156, 0.1292, 0.8846], ["O", 0.8925, 0.1918, 0.5977], ["O", 0.8534, 0.3891, 0.4595], ["O", 0.4126, 0.9761, 0.8922], ["Mg", 0.8141, 0.2354, 0.7335], ["O", 0.8102, 0.9902, 0.9536], ["O", 0.8351, 0.4107, 0.7282], ["O", 0.1967, 0.3006, 0.7855], ["Mg", 0.4767, 0.1252, 0.8531], ["O", 0.9673, 0.4547, 0.5664], ["Si", 0.4709, 0.5591, 0.5661], ["Si", 0.9427, 0.2582, 0.8642], ["Mg", 0.5034, 0.2473, 0.5579], ["O", 0.0725, 0.8196, 0.6455], ["O", 0.9945, 0.9517, 0.473], ["O", 0.3123, 0.155, 0.8379], ["Mg", 0.7304, 0.1634, 0.5888], ["O", 0.7116, 0.0372, 0.8614], ["Mg", 0.6917, 0.0331, 0.7997], ["Si", 0.1109, 0.3481, 0.9141], ["Si", 0.8951, 0.4881, 0.9059], ["O", 0.4459, 0.8748, 0.7489], ["O", 0.9484, 0.6752, 0.59], ["O", 0.5742, 0.5468, 0.5992], ["O", 0.7555, 0.6011, 0.5263], ["Mg", 0.6752, 0.9642, 0.9178], ["O", 0.2665, 0.4855, 0.5004], ["O", 0.0321, 0.5156, 0.4798], ["O", 0.6493, 0.9123, 0.6798], ["Si", 0.3698, 0.4097, 0.936], ["Si", 0.8082, 0.7848, 0.7669], ["Mg", 0.921, 0.9935, 0.7127], ["Si", 0.6288, 0.8027, 0.6457], ["O", 0.8714, 0.591, 0.8738], ["Si", 0.5651, 0.752, 0.8628], ["Si", 0.6541, 0.0832, 0.4972], ["O", 0.7785, 0.094, 0.7], ["Mg", 0.511, 0.2315, 0.6503], ["O", 0.8894, 0.0256, 0.8122], ["O", 0.178, 0.2693, 0.4766], ["O", 0.5641, 0.4, 0.6583], ["O", 0.2758, 0.9536, 0.6679], ["O", 0.2733, 0.822, 0.9357], ["O", 0.1333, 0.5618, 0.6146], ["O", 0.5148, 0.0356, 0.8021], ["Si", 0.2744, 0.547, 0.6229], ["Si", 0.8525, 0.0163, 0.8607], ["O", 0.3051, 0.1024, 0.759], ["Si", 0.4451, 0.9048, 0.7971], ["O", 0.1041, 0.7284, 0.8918], ["Si", 0.1378, 0.8432, 0.9187], ["Si", 0.0416, 0.572, 0.5772], ["O", 0.7129, 0.8932, 0.7677], ["O", 0.2514, 0.3634, 0.9121], ["Si", 0.8754, 0.907, 0.4963], ["Mg", 0.8802, 0.4806, 0.5128], ["O", 0.8237, 0.7983, 0.4701], ["Mg", 0.4827, 0.5573, 0.6794], ["O", 0.6161, 0.634, 0.9748], ["O", 0.616, 0.1224, 0.973], ["O", 0.6681, 0.2096, 0.4756], ["O", 0.8202, 0.4984, 0.9466], ["Si", 0.6411, 0.674, 0.51], ["Mg", 0.6979, 0.5092, 0.7437], ["Mg", 0.1779, 0.9492, 0.4768], ["O", 0.3119, 0.4572, 0.7428], ["O", 0.6524, 0.8025, 0.5316], ["O", 0.4749, 0.4594, 0.9081], ["O", 0.6155, 0.1005, 0.5455], ["Mg", 0.2845, 0.941, 0.7351], ["O", 0.1889, 0.6806, 0.4643], ["O", 0.3845, 0.2639, 0.507], ["Si", 0.1554, 0.578, 0.4946], ["O", 0.0456, 0.482, 0.9124], ["Si", 0.1342, 0.9265, 0.6705], ["Mg", 0.0907, 0.2149, 0.6799], ["O", 0.1383, 0.9886, 0.5883], ["O", 0.5029, 0.3182, 0.7678], ["O", 0.6269, 0.6544, 0.4593]]}, "structure_after_r2scan": {"lattice_angstrom": [[11.336, 0.0, 0.0], [0.0, 11.336, 0.0], [0.0, 0.0, 33.152]], "sites_fractional": [["Ga", 0.0022, 0.0024, 0.4189], ["Ga", 0.2032, 0.2142, 0.4242], ["Ga", 0.9693, 0.4631, 0.4281], ["Ga", 0.2637, 0.7511, 0.4232], ["Ga", 0.4618, 0.9672, 0.4327], ["Ga", 0.7524, 0.2703, 0.4332], ["Ga", 0.5284, 0.5267, 0.4265], ["Ga", 0.7372, 0.7392, 0.4265], ["As", 0.1146, 0.3693, 0.3843], ["As", 0.376, 0.1259, 0.3891], ["As", 0.1188, 0.8592, 0.3806], ["As", 0.383, 0.6228, 0.3835], ["As", 0.6296, 0.3796, 0.3851], ["As", 0.8621, 0.13, 0.3871], ["As", 0.6149, 0.8739, 0.3873], ["As", 0.871, 0.6169, 0.3864], ["Ga", 0.993, 0.2447, 0.3413], ["Ga", 0.2497, 0.9989, 0.3442], ["Ga", 0.9926, 0.7399, 0.3409], ["Ga", 0.248, 0.4968, 0.3427], ["Ga", 0.4989, 0.2492, 0.3443], ["Ga", 0.7442, 0.998, 0.3435], ["Ga", 0.5016, 0.7512, 0.3408], ["Ga", 0.7506, 0.4989, 0.3412], ["As", 0.125, 0.125, 0.2992], ["As", 0.375, 0.375, 0.2992], ["As", 0.125, 0.625, 0.2992], ["As", 0.375, 0.875, 0.2992], ["As", 0.625, 0.125, 0.2992], ["As", 0.875, 0.375, 0.2992], ["As", 0.625, 0.625, 0.2992], ["As", 0.875, 0.875, 0.2992], ["Ga", 0.0, 0.0, 0.2565], ["Ga", 0.25, 0.25, 0.2565], ["Ga", 0.0, 0.5, 0.2565], ["Ga", 0.25, 0.75, 0.2565], ["Ga", 0.5, 0.0, 0.2565], ["Ga", 0.75, 0.25, 0.2565], ["Ga", 0.5, 0.5, 0.2565], ["Ga", 0.75, 0.75, 0.2565], ["As", 0.125, 0.375, 0.2137], ["As", 0.375, 0.125, 0.2137], ["As", 0.125, 0.875, 0.2137], ["As", 0.375, 0.625, 0.2137], ["As", 0.625, 0.375, 0.2137], ["As", 0.875, 0.125, 0.2137], ["As", 0.625, 0.875, 0.2137], ["As", 0.875, 0.625, 0.2137], ["Ga", 0.0, 0.25, 0.171], ["Ga", 0.25, 0.0, 0.171], ["Ga", 0.0, 0.75, 0.171], ["Ga", 0.25, 0.5, 0.171], ["Ga", 0.5, 0.25, 0.171], ["Ga", 0.75, 0.0, 0.171], ["Ga", 0.5, 0.75, 0.171], ["Ga", 0.75, 0.5, 0.171], ["As", 0.125, 0.125, 0.1282], ["As", 0.375, 0.375, 0.1282], ["As", 0.125, 0.625, 0.1282], ["As", 0.375, 0.875, 0.1282], ["As", 0.625, 0.125, 0.1282], ["As", 0.875, 0.375, 0.1282], ["As", 0.625, 0.625, 0.1282], ["As", 0.875, 0.875, 0.1282], ["Ga", 0.9915, 0.0062, 0.0858], ["Ga", 0.2521, 0.2513, 0.0863], ["Ga", 0.9976, 0.5003, 0.0836], ["Ga", 0.2555, 0.748, 0.0884], ["Ga", 0.5016, 0.9949, 0.0846], ["Ga", 0.7499, 0.2558, 0.0843], ["Ga", 0.5023, 0.4994, 0.0843], ["Ga", 0.7489, 0.7545, 0.0839], ["As", 0.1352, 0.3794, 0.0421], ["As", 0.3777, 0.1259, 0.0433], ["As", 0.1236, 0.87, 0.049], ["As", 0.3858, 0.6399, 0.0439], ["As", 0.6299, 0.3812, 0.039], ["As", 0.8754, 0.1357, 0.0404], ["As", 0.6345, 0.8854, 0.0397], ["As", 0.8768, 0.6348, 0.0387], ["Ga", 0.0373, 0.2288, 0.0016], ["Ga", 0.2174, 0.0216, 0.0122], ["Ga", 0.0251, 0.7497, 0.9998], ["Ga", 0.2354, 0.5423, 0.0065], ["Ga", 0.5126, 0.2395, 0.9993], ["Ga", 0.7277, 0.0432, 0.9949], ["Ga", 0.5239, 0.7471, 0.9976], ["Ga", 0.7364, 0.53, 0.996], ["O", 0.387, 0.1768, 0.6066], ["O", 0.9047, 0.8103, 0.7276], ["O", 0.7366, 0.7449, 0.6204], ["O", 0.3117, 0.5755, 0.6614], ["O", 0.5435, 0.9907, 0.4803], ["O", 0.4139, 0.4846, 0.8094], ["O", 0.7744, 0.4544, 0.6247], ["O", 0.2285, 0.0643, 0.5141], ["O", 0.423, 0.7249, 0.8872], ["O", 0.5056, 0.6145, 0.5244], ["O", 0.2163, 0.2603, 0.5564], ["Mg", 0.2462, 0.9867, 0.855], ["Mg", 0.0305, 0.7245, 0.6955], ["O", 0.1108, 0.0783, 0.8036], ["O", 0.4483, 0.4067, 0.5436], ["Mg", 0.5021, 0.4358, 0.8535], ["Si", 0.2346, 0.1556, 0.7939], ["Mg", 0.024, 0.0902, 0.6072], ["Mg", 0.3971, 0.9786, 0.6211], ["Mg", 0.9111, 0.3396, 0.6117], ["Si", 0.6378, 0.4194, 0.6183], ["O", 0.5166, 0.5191, 0.7348], ["Mg", 0.7942, 0.7345, 0.5622], ["O", 0.8822, 0.8839, 0.8793], ["O", 0.1796, 0.8473, 0.5258], ["Si", 0.9527, 0.4353, 0.702], ["O", 0.3665, 0.9543, 0.5638], ["Mg", 0.9793, 0.0149, 0.9384], ["O", 0.1127, 0.612, 0.5382], ["Mg", 0.1651, 0.6061, 0.925], ["Mg", 0.5292, 0.9033, 0.5489], ["O", 0.1156, 0.6277, 0.9819], ["O", 0.0645, 0.4297, 0.7341], ["Si", 0.1907, 0.3576, 0.7392], ["O", 0.0776, 0.2769, 0.8732], ["O", 0.859, 0.3473, 0.8826], ["Si", 0.6145, 0.2962, 0.7962], ["O", 0.5351, 0.1112, 0.6982], ["Mg", 0.8415, 0.6124, 0.637], ["O", 0.399, 0.3192, 0.9711], ["O", 0.8503, 0.7182, 0.8043], ["Si", 0.428, 0.4467, 0.7642], ["O", 0.6255, 0.0921, 0.6315], ["O", 0.5335, 0.7971, 0.8218], ["O", 0.0334, 0.2837, 0.9499], ["O", 0.1397, 0.8588, 0.7133], ["O", 0.6219, 0.2987, 0.5918], ["O", 0.3326, 0.8793, 0.4487], ["O", 0.3426, 0.5815, 0.5822], ["O", 0.1456, 0.0666, 0.4312], ["Si", 0.2367, 0.2068, 0.5122], ["Si", 0.2598, 0.2517, 0.6038], ["O", 0.561, 0.697, 0.6718], ["O", 0.1005, 0.0851, 0.9822], ["Si", 0.9781, 0.1166, 0.7909], ["O", 0.0289, 0.8468, 0.9539], ["O", 0.3031, 0.3806, 0.6182], ["O", 0.9049, 0.855, 0.5409], ["Mg", 0.9313, 0.73, 0.8569], ["Si", 0.6473, 0.0445, 0.6768], ["O", 0.9722, 0.3325, 0.6683], ["O", 0.9444, 0.5709, 0.684], ["O", 0.531, 0.8612, 0.6091], ["O", 0.6454, 0.7621, 0.8962], ["O", 0.7787, 0.0063, 0.4956], ["Mg", 0.5899, 0.7827, 0.7256], ["O", 0.2131, 0.2649, 0.7049], ["O", 0.6822, 0.4233, 0.7953], ["O", 0.932, 0.2354, 0.8144], ["O", 0.1454, 0.2018, 0.6249], ["O", 0.9545, 0.1282, 0.7436], ["O", 0.5587, 0.2665, 0.8402], ["Mg", 0.4647, 0.1317, 0.7504], ["O", 0.3087, 0.8909, 0.8087], ["Si", 0.3886, 0.8393, 0.9162], ["Mg", 0.0521, 0.8151, 0.5743], ["O", 0.6888, 0.188, 0.7758], ["O", 0.7192, 0.6624, 0.7446], ["Si", 0.2309, 0.9575, 0.5499], ["Mg", 0.7472, 0.5736, 0.8214], ["O", 0.0391, 0.0252, 0.6675], ["O", 0.4658, 0.8404, 0.957], ["O", 0.1158, 0.9631, 0.8939], ["O", 0.4672, 0.4258, 0.4627], ["O", 0.5988, 0.5878, 0.8557], ["O", 0.3067, 0.5365, 0.9552], ["Mg", 0.6268, 0.5793, 0.919], ["Si", 0.3829, 0.3965, 0.4989], ["O", 0.9125, 0.1153, 0.8818], ["O", 0.884, 0.1781, 0.5963], ["O", 0.8509, 0.3813, 0.4565], ["O", 0.3942, 0.9605, 0.8898], ["Mg", 0.8061, 0.2228, 0.7309], ["O", 0.8085, 0.9857, 0.952], ["O", 0.8272, 0.3973, 0.724], ["O", 0.1897, 0.2875, 0.7833], ["Mg", 0.4723, 0.1098, 0.8522], ["O", 0.9608, 0.4388, 0.5627], ["Si", 0.4656, 0.5396, 0.5633], ["Si", 0.9421, 0.2467, 0.863], ["Mg", 0.4944, 0.2298, 0.5565], ["O", 0.0737, 0.8084, 0.6414], ["O", 0.9916, 0.9451, 0.4718], ["O", 0.3079, 0.1418, 0.8355], ["Mg", 0.7223, 0.1494, 0.5879], ["O", 0.708, 0.0139, 0.8578], ["Mg", 0.6862, 0.0167, 0.7964], ["Si", 0.1055, 0.3463, 0.9146], ["Si", 0.8849, 0.4777, 0.9028], ["O", 0.4457, 0.8549, 0.7487], ["O", 0.9445, 0.658, 0.5888], ["O", 0.5698, 0.5307, 0.5962], ["O", 0.7507, 0.586, 0.5237], ["Mg", 0.7219, 0.9044, 0.9101], ["O", 0.2624, 0.4723, 0.4992], ["O", 0.0289, 0.5081, 0.4779], ["O", 0.6433, 0.8987, 0.6772], ["Si", 0.3676, 0.4158, 0.9378], ["Si", 0.8047, 0.7697, 0.7607], ["Mg", 0.9132, 0.9811, 0.7091], ["Si", 0.6152, 0.7945, 0.641], ["O", 0.8583, 0.5751, 0.869], ["Si", 0.5486, 0.7226, 0.8629], ["Si", 0.6524, 0.0737, 0.4957], ["O", 0.7719, 0.0824, 0.6966], ["Mg", 0.5124, 0.2273, 0.6489], ["O", 0.8893, 0.0133, 0.8093], ["O", 0.1639, 0.2623, 0.4761], ["O", 0.5626, 0.3957, 0.6596], ["O", 0.273, 0.9563, 0.6589], ["O", 0.2518, 0.8034, 0.93], ["O", 0.128, 0.5293, 0.6113], ["O", 0.5102, 0.0203, 0.8006], ["Si", 0.2692, 0.5211, 0.6206], ["Si", 0.8499, 0.0046, 0.857], ["O", 0.2999, 0.0886, 0.757], ["Si", 0.4465, 0.8873, 0.7966], ["O", 0.0811, 0.72, 0.8886], ["Si", 0.1171, 0.8358, 0.9146], ["Si", 0.0362, 0.5544, 0.5749], ["O", 0.7117, 0.8799, 0.7628], ["O", 0.2462, 0.3672, 0.9137], ["Si", 0.874, 0.8973, 0.4953], ["Mg", 0.8767, 0.4681, 0.5098], ["O", 0.8229, 0.7893, 0.4686], ["Mg", 0.4698, 0.5497, 0.6788], ["O", 0.6163, 0.6258, 0.9759], ["O", 0.6117, 0.1376, 0.9756], ["O", 0.6661, 0.1978, 0.4725], ["O", 0.791, 0.5004, 0.9398], ["Si", 0.6358, 0.6584, 0.5081], ["Mg", 0.6883, 0.4957, 0.738], ["Mg", 0.1743, 0.9384, 0.4738], ["O", 0.3018, 0.4472, 0.7414], ["O", 0.6467, 0.787, 0.5291], ["O", 0.4798, 0.452, 0.9108], ["O", 0.6115, 0.0948, 0.5433], ["Mg", 0.2755, 0.916, 0.7436], ["O", 0.1898, 0.6684, 0.4627], ["O", 0.3755, 0.2484, 0.5028], ["Si", 0.1531, 0.5674, 0.4933], ["O", 0.033, 0.4775, 0.912], ["Si", 0.1404, 0.9139, 0.6667], ["Mg", 0.0849, 0.1978, 0.6792], ["O", 0.1305, 0.9799, 0.5834], ["O", 0.4947, 0.3069, 0.765], ["O", 0.6225, 0.6438, 0.4573]]}, "definitions": "The barrier for holes is the channel's valence edge less the insulator's, and that for electrons is the insulator's conduction edge less the channel's. By our own rule, the glass's valence edge passes over one filled level for every 20 anions, which in oxides usually puts it 0.2 to 0.7 eV under the highest, and with nitrogen can put it further. Its conduction edge passes over up to as many empty levels that are spread over fewer than ten atoms.", "run_times": ["r²SCAN and HSE06 on the channel's crystal in our DFT code (8 atoms): 46 s on 16 vCPUs (Intel Xeon).", "melt, quench and vibrations of the glass with PET-MAD, 6 runs (120 atoms): 3,242 to 4,259 s each on 4 vCPUs (AMD EPYC).", "r²SCAN relaxation of the glass in our DFT code, 6 runs (120 atoms): 161 to 710 s each on 16 vCPUs (Intel Xeon).", "levels of the glass in our DFT code, once with HSE06 and twice with dielectric-dependent PBE0, 6 runs (120 atoms): 285 to 844 s each on 16 vCPUs (AMD EPYC, Intel Xeon).", "melt and quench of the insulator on the channel with PET-MAD, 10 runs (255 atoms): 648 to 1,406 s each on 16 vCPUs (AMD EPYC, Intel Xeon).", "r²SCAN relaxation of the stack in our DFT code, 10 runs (255 atoms): 219 to 550 s each on 16 vCPUs (AMD EPYC, Intel Xeon)."]}